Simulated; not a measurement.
{"material": "amorphous AlN", "defect": "N vacancy", "method": "These results are calculated by density functional theory, in the hybrid HSE06 unless a key names another functional. The film is modelled by 6 periodic cells, with no surface, which were chosen from 12 for a low energy and a wide gap. First the learned potential PET-MAD-S 1.6 quenched them from the melt at about 100 K/ps, with springs to keep hot anions from pairing. r²SCAN then aged each by keeping whichever of over 100 local disturbances lowered it, and r²SCAN+rVV10 relaxed it to zero stress. Plain r²SCAN then relaxed its atoms once more. Each site is a random N atom of a cell. The film only relaxes about the defect, and isn't melted or annealed with it. The search can move the defect by a bond or more, and to another place at each charge. Our plane-wave PAW DFT code relaxed each charge at fixed volume and spin, first in r²SCAN (500 eV) from distorted starts and from the neighbouring charges' structures, and then in HSE06 (450 eV) from the best of those, at the k-point (¼, ¼, ¼), with Γ too for the band edges. Spin–orbit coupling and zero-point motion are left out. Charged cells have Kumagai and Oba's correction, and vertical levels that of Gake et al., both in our own code, with the film's dielectric constants from perturbation theory in r²SCAN, at Γ in one to three of its cells.", "known_error": "In our tests, mostly on vacancies, H and main-group guests in oxides and nitrides, a site's thermodynamic level in HSE06 moved by 0.05 eV in VASP at the same structures (root mean square), by 0.2 in a cell four times as large, and by 0.2 with 60% more starts, which moved a mean of six sites by 0.1. Most hardly moved, and a few by 1 eV or more. Those starts moved HSE06's vertical levels by 0.4 eV, and formation energies in both HSE06 and r²SCAN by 0.2, apart from two sites in Si₃N₄. Where we compared them, HSE06's gaps of such cells lay from about 1.5 eV under measured ones (SiO₂ and AlN) to about 1 over (Nb₂O₅), so whether a level near an edge is in a real film's gap isn't settled.", "check_against_measurements": "We found no measured level of an identified defect in an amorphous nitride. In HSE06, eleven vertical levels in amorphous oxides were 0.9 eV from measured absorption, photoemission and detrapping energies (root mean square), which misses our bar of 0.6, though an absorption also has the attraction that these leave out. The error in a change was 1.2 eV, against 2.1 for predicting none. HSE06's thermodynamic levels in two silicate glasses failed against redox potentials in melts: under 80% of pairs were in order, and changes were worse than predicting none. A melt compensates each charge and these cells don't, and the errors follow the defect's charge, by about 1 eV for each unit.", "definitions": "A level is the Fermi level at which two relaxed charges are equal in energy, whatever barrier lies between them. A vertical level keeps the atoms of its first charge, and has no attraction between electron and hole. Each method's edges are its own highest filled and lowest empty levels of the same cell with nothing added. They can be tail states, and they and the film's own traps can lie on the miscoordinated atoms that a fast quench leaves. U is the level at which a charge gains an electron less that at which it loses one. It is given only at sites where every carrier is on or beside the defect, so its mean needn't be the difference of the mean levels. A carrier counts as spread if under about half of it lies in a sphere of 15 atoms' volume. So small a cell can't hold a shallow, hydrogen-like state. A state with no unpaired electron is spin-restricted. Each method has its own state of each charge, which is the lowest that it found, except that one with a spread carrier has to be 0.7 eV lower to count, and one with a carrier trapped elsewhere 0.5 eV. Charges that weren't tried can be lower, as the film itself can trap further carriers. A bond is any contact within 0.45 Å of the covalent radii's sum that no third atom bridges at over 80°. Formation energies have the Fermi level at the method's own valence edge, and exchange atoms with N₂ molecules. They leave out what the glass itself gained, where undoing the defect shows a gain. That as first relaxed is of the vacancy where it was made, with no search. An atom's spin or share is that in its Voronoi cell.", "charges_tried": ["+3", "+2", "+1", "0", "−1"], "site": "5 of 6", "place_angstrom": [6.38, 1.46, 6.85], "bonds_of_the_N_that_was_there_in_r2scan": "Al at 1.83, Al at 1.87, Al at 1.89, Al at 1.95 Å", "the_host_cells_atoms_by_number_of_bonds_in_r2scan": {"Al": {"3": 2, "4": 50, "5": 2}, "N": {"3": 3, "4": 48, "5": 3}}, "structure_before_relaxing_made_from_the_r2scan_host": {"lattice_angstrom": [[10.479, -0.015, 0.032], [-0.015, 10.631, 0.062], [0.032, 0.062, 10.522]], "positions_angstrom": {"Al1": [3.15, 1.69, 5.89], "Al2": [1.75, 6.84, 5.74], "Al3": [10.29, 4.78, 3.6], "Al4": [6.52, 10.63, 10.24], "Al5": [8.08, 7.09, 2.48], "Al6": [2.25, 2.77, 8.8], "Al7": [0.48, 4.71, 6.62], "Al8": [5.97, 8.87, 3.47], "Al9": [9.98, 8.97, 7.02], "Al10": [8.47, 1.55, 9.95], "Al11": [3.83, 9.45, 5.52], "Al12": [2.97, 8.74, 2.9], "Al13": [4.85, 1.46, 7.86], "Al14": [4.55, 6.6, 1.9], "Al15": [8.0, 0.51, 7.07], "Al16": [7.97, 5.59, 5.41], "Al17": [8.32, 9.63, 1.28], "Al18": [0.63, 9.84, 2.33], "Al19": [9.01, 6.24, 8.34], "Al20": [2.17, 10.35, 8.19], "Al21": [5.87, 0.84, 5.16], "Al22": [10.29, 8.22, 10.36], "Al23": [2.81, 4.69, 3.76], "Al24": [1.4, 5.69, 9.27], "Al25": [7.61, 2.98, 6.95], "Al26": [4.69, 9.55, 8.3], "Al27": [9.5, 5.53, 0.59], "Al28": [3.67, 4.59, 6.86], "Al29": [9.61, 3.19, 1.52], "Al30": [6.46, 1.45, 2.33], "Al31": [1.29, 6.65, 1.68], "Al32": [5.45, 3.51, 4.5], "Al33": [6.77, 8.62, 6.18], "Al34": [7.8, 8.93, 8.92], "Al35": [0.27, 1.67, 6.6], "Al36": [8.44, 10.18, 4.32], "Al37": [1.11, 10.14, 5.19], "Al38": [10.3, 7.6, 4.13], "Al39": [8.29, 2.49, 4.54], "Al40": [2.15, 4.25, 1.29], "Al41": [4.29, 5.2, 9.83], "Al42": [3.2, 1.28, 3.08], "Al43": [3.3, 7.14, 7.7], "Al44": [6.4, 7.1, 0.09], "Al45": [0.46, 1.57, 3.57], "Al46": [6.67, 4.56, 1.71], "Al47": [0.76, 0.87, 0.32], "Al48": [4.6, 3.0, 1.59], "Al49": [9.87, 3.48, 9.01], "Al50": [4.78, 6.69, 4.98], "Al51": [6.12, 6.61, 7.74], "Al52": [3.08, 8.1, 10.41], "Al53": [7.17, 4.3, 9.81], "Al54": [3.65, 0.27, 0.32], "N55": [0.52, 8.19, 5.66], "N56": [8.35, 9.56, 6.15], "N57": [5.46, 4.02, 0.19], "N58": [1.44, 0.96, 2.08], "N59": [7.03, 8.83, 0.12], "N60": [2.55, 4.32, 9.96], "N61": [4.51, 6.86, 0.05], "N62": [4.45, 1.88, 4.63], "N63": [1.21, 5.18, 4.79], "N64": [0.7, 3.12, 7.72], "N65": [4.61, 1.12, 1.71], "N66": [10.1, 2.3, 10.51], "N67": [3.46, 7.63, 5.92], "N68": [1.12, 8.05, 2.85], "N69": [10.17, 9.85, 0.72], "N70": [7.52, 0.82, 0.94], "N71": [9.23, 7.23, 1.07], "N72": [8.23, 4.23, 0.87], "N73": [10.2, 10.42, 3.93], "N74": [2.76, 10.07, 4.18], "N75": [8.03, 3.07, 8.78], "N76": [2.99, 3.21, 2.56], "N77": [7.16, 3.85, 5.32], "N78": [7.3, 1.01, 3.95], "N79": [6.04, 3.28, 2.76], "N80": [4.96, 0.36, 9.4], "N81": [1.91, 5.82, 7.39], "N82": [6.17, 8.52, 7.93], "N83": [3.09, 8.7, 8.66], "N84": [1.46, 1.66, 5.15], "N85": [6.47, 6.35, 1.88], "N86": [8.98, 1.88, 6.21], "N87": [9.02, 6.21, 3.88], "N88": [6.53, 6.78, 5.82], "N89": [3.71, 0.08, 6.93], "N90": [3.1, 9.31, 1.16], "N91": [3.58, 2.82, 7.44], "N92": [2.9, 5.79, 2.19], "N93": [2.22, 0.99, 9.6], "N94": [9.24, 5.37, 6.74], "N95": [5.63, 9.62, 5.1], "N96": [1.43, 7.2, 10.4], "N97": [7.24, 6.08, 9.14], "N98": [9.44, 8.08, 8.59], "N99": [7.76, 8.91, 3.01], "N100": [4.2, 4.88, 5.02], "N101": [8.02, 0.14, 8.86], "N102": [0.66, 10.47, 7.12], "N103": [4.56, 7.74, 3.34], "N104": [0.38, 4.84, 1.72], "N105": [4.53, 5.74, 8.02], "N106": [10.12, 5.24, 9.42], "N107": [9.69, 2.97, 3.39]}}, "gap_in_hse06_ev": 3.39, "gap_in_r2scan_ev": 2.66, "levels": [{"charges": "+3/+2", "above_valence_edge_in_hse06_ev": 1.15, "below_conduction_edge_in_hse06_ev": 2.24, "above_valence_edge_in_r2scan_ev": 0.51}, {"charges": "+2/+1", "above_valence_edge_in_hse06_ev": 0.79, "below_conduction_edge_in_hse06_ev": 2.6, "above_valence_edge_in_r2scan_ev": 0.26}, {"charges": "+1/0", "above_valence_edge_in_hse06_ev": 3.13, "below_conduction_edge_in_hse06_ev": 0.26, "above_valence_edge_in_r2scan_ev": 2.5}, {"charges": "0/−1", "above_valence_edge_in_hse06_ev": 3.0, "below_conduction_edge_in_hse06_ev": 0.39, "above_valence_edge_in_r2scan_ev": 2.45}, {"charges": "+3/+1", "above_valence_edge_in_hse06_ev": 0.97, "below_conduction_edge_in_hse06_ev": 2.42, "above_valence_edge_in_r2scan_ev": 0.39}, {"charges": "+1/−1", "above_valence_edge_in_hse06_ev": 3.06, "below_conduction_edge_in_hse06_ev": 0.33, "above_valence_edge_in_r2scan_ev": 2.47}], "vertical_levels": [{"from_charge": "+2", "to_charge": "+3", "above_valence_edge_in_hse06_ev": -0.32, "below_conduction_edge_in_hse06_ev": 3.71, "notes_on_hse06": ["Here it lies within the valence band."]}, {"from_charge": "+2", "to_charge": "+1", "above_valence_edge_in_hse06_ev": 2.56, "below_conduction_edge_in_hse06_ev": 0.83}, {"from_charge": "+1", "to_charge": "+2", "above_valence_edge_in_hse06_ev": -0.4, "below_conduction_edge_in_hse06_ev": 3.79, "notes_on_hse06": ["Here it lies within the valence band."]}, {"from_charge": "0", "to_charge": "+1", "above_valence_edge_in_hse06_ev": 2.03, "below_conduction_edge_in_hse06_ev": 1.36}, {"from_charge": "−1", "to_charge": "0", "above_valence_edge_in_hse06_ev": 1.92, "below_conduction_edge_in_hse06_ev": 1.47}], "u_by_charge_in_hse06_ev": {"+2": -0.37, "+1": 2.34, "0": -0.13}, "neutral_formation_energy_as_first_relaxed_in_hse06_ev": 4.0, "neutral_formation_energy_as_first_relaxed_in_r2scan_ev": 4.26, "states_in_hse06": [{"charge": "+3", "unpaired_electrons": 0, "lowest_of_the_charges_tried_at_fermi_levels": "below 0.97 eV", "formation_energy_in_hse06_ev": -1.07, "formation_energy_in_r2scan_ev": 0.99, "correction_included_in_hse06_ev": 1.31, "unpaired_electrons_tried_in_either_method": [0], "starts": {"HSE06": 1, "r²SCAN": 11}, "largest_force_ev_per_angstrom": 0.009, "relaxed_positions_of_atoms_that_moved_over_0.15_angstrom": {"Al6": [2.09, 2.94, 8.81], "Al13": [3.98, 1.34, 8.42], "Al15": [8.55, 0.44, 7.06], "Al20": [2.03, 10.25, 8.16], "Al21": [5.8, 0.71, 4.76], "Al25": [8.18, 3.48, 6.93], "Al54": [3.71, 0.2, 0.51], "N62": [4.54, 1.94, 4.77], "N80": [4.92, 0.26, 9.52], "N93": [2.3, 1.07, 9.47], "N94": [9.13, 5.2, 6.76], "N101": [7.94, 0.2, 8.73], "N102": [0.47, 10.52, 7.12]}}, {"charge": "+2", "unpaired_electrons": 1, "carriers": "on or beside the defect", "formation_energy_in_hse06_ev": 0.09, "formation_energy_in_r2scan_ev": 1.5, "correction_included_in_hse06_ev": 0.52, "shortest_new_or_shortened_unbridged_contacts_between_the_films_cations": ["Al15–Al21 at 2.84 Å"], "atoms_with_most_spin": [{"atom": "Al21", "spin": 0.33, "from_where_the_vacancy_was_made_angstrom": 2.0, "bonds": "N at 1.81, N at 1.83, N at 1.85, Al at 2.84 Å"}, {"atom": "Al15", "spin": 0.3, "from_where_the_vacancy_was_made_angstrom": 1.9, "bonds": "N at 1.82, N at 1.85, N at 1.90, Al at 2.84 Å"}], "unpaired_electrons_tried_in_either_method": [1], "starts": {"HSE06": 1, "r²SCAN": 20}, "largest_force_ev_per_angstrom": 0.015, "relaxed_positions_of_atoms_that_moved_over_0.15_angstrom": {"Al6": [2.1, 2.92, 8.81], "Al13": [4.05, 1.35, 8.39], "Al25": [8.18, 3.49, 6.92], "Al54": [3.68, 0.21, 0.49], "N80": [4.92, 0.25, 9.52], "N93": [2.33, 1.07, 9.49], "N94": [9.13, 5.2, 6.76], "N101": [7.91, 0.2, 8.76]}}, {"charge": "+1", "unpaired_electrons": 0, "carriers": "on or beside the defect", "lowest_of_the_charges_tried_at_fermi_levels": "above 0.97 eV and below 3.06 eV", "formation_energy_in_hse06_ev": 0.87, "formation_energy_in_r2scan_ev": 1.76, "correction_included_in_hse06_ev": 0.11, "shortest_new_or_shortened_unbridged_contacts_between_the_films_cations": ["Al15–Al21 at 2.76 Å", "Al13–Al21 at 2.84 Å"], "unpaired_electrons_tried_in_either_method": [0, 2], "starts": {"HSE06": 1, "r²SCAN": 35}, "largest_force_ev_per_angstrom": 0.033, "relaxed_positions_of_atoms_that_moved_over_0.15_angstrom": {"Al15": [7.89, 0.64, 7.04], "Al25": [8.17, 3.5, 6.94], "N94": [9.15, 5.18, 6.77]}}, {"charge": "0", "unpaired_electrons": 1, "carriers": "on or beside the defect", "formation_energy_in_hse06_ev": 4.0, "formation_energy_in_r2scan_ev": 4.26, "shortest_new_or_shortened_unbridged_contacts_between_the_films_cations": ["Al15–Al21 at 2.68 Å"], "atoms_with_most_spin": [{"atom": "Al13", "spin": 0.38, "from_where_the_vacancy_was_made_angstrom": 1.7, "bonds": "N at 1.95, N at 1.96 Å"}], "other_minima": [{"uncorrected_energy_over_this_in_hse06_ev": -0.45, "unpaired_electrons": 1, "carriers": "some trapped elsewhere in the film"}], "unpaired_electrons_tried_in_either_method": [1], "starts": {"HSE06": 2, "r²SCAN": 33}, "largest_force_ev_per_angstrom": 0.026, "relaxed_positions_of_atoms_that_moved_over_0.15_angstrom": {"Al13": [5.13, 1.76, 7.94], "Al15": [7.86, 0.63, 7.01], "Al25": [8.13, 3.48, 6.96], "N94": [9.14, 5.18, 6.77]}}, {"charge": "−1", "unpaired_electrons": 0, "carriers": "on or beside the defect", "lowest_of_the_charges_tried_at_fermi_levels": "above 3.06 eV", "formation_energy_in_hse06_ev": 7.0, "formation_energy_in_r2scan_ev": 6.71, "correction_included_in_hse06_ev": 0.24, "shortest_new_or_shortened_unbridged_contacts_between_the_films_cations": ["Al15–Al21 at 2.71 Å"], "other_minima": [{"uncorrected_energy_over_this_in_hse06_ev": -0.35, "unpaired_electrons": 0, "carriers": "some trapped elsewhere in the film"}], "unpaired_electrons_tried_in_either_method": [0], "starts": {"HSE06": 2, "r²SCAN": 31}, "largest_force_ev_per_angstrom": 0.025, "relaxed_positions_of_atoms_that_moved_over_0.15_angstrom": {"Al13": [5.25, 1.85, 7.9], "Al25": [7.95, 3.47, 6.97], "Al26": [4.68, 9.69, 8.18], "Al28": [4.51, 4.27, 6.91], "N77": [7.25, 3.88, 5.19], "N80": [5.01, 0.49, 9.3], "N81": [1.63, 6.09, 7.49], "N89": [3.62, -0.03, 6.81], "N94": [9.1, 5.17, 6.8]}}]}